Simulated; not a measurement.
{"formula": "La3AsS6", "space_group": "Cmc2_1", "property": "Seebeck coefficient against doping and temperature", "of": {"carriers": "holes"}, "method": {"name": "Boltzmann equation at a constant relaxation time, on r²SCAN's bands with spin–orbit coupling and without rVV10", "program": "The DFT code and BoltzTraP2 26.3.1", "known_error": "In our only tests with gaps over 1 eV in r²SCAN, on three oxides and TiCoSb, whose gaps reach 2.2 eV, it fell short of all 14 measured coefficients, typically by a third. Our checks add no k-points between the lines that a note describes, so a value can occasionally be off by several times what they show, above all where many bands cross near an edge, as in a supercell."}, "notes": ["Each mass is that of one parabolic band with as many holes and the same conductivity or Seebeck coefficient.", "The values without an axis are for grains of all orientations side by side.", "While one sign of carrier conducts, the coefficient depends on how the relaxation time changes with energy, and not on its length. The second set of values has scattering in proportion to the density of states, which in doped crystals missed measurements by more, nearly always falling short, and sometimes had the wrong sign.", "The highest power factor is sought among the dopings of 10¹⁷ to 10²¹ per cm³ that give the coefficient the carriers' own sign, and leave the Fermi level within 0.5 eV of the gap.", "Doping only moves the Fermi level in the static crystal's bands, which is crude at 10²¹ per cm³. Phonon drag and polarons are left out, and whether the crystal can be so doped or so heated isn't calculated.", "The remaining notes are on the crystal's structure and ground state.", "The gap in r²SCAN+rVV10 is typically 20 to 30% too narrow, by our tests."], "structure": {"cell": {"a": 11.015, "b": 13.647, "c": 7.196}, "sites": [["La", "4a", 0, 0.103, 0], ["La", "8b", 0.1879, 0.3976, 0.0655], ["As", "4a", 0, 0.3217, 0.6349], ["S", "4a", 0, 0.2792, 0.2089], ["S", "4a", 0, 0.4722, 0.7977], ["S", "8b", 0.1586, 0.2445, 0.7728], ["S", "8b", 0.1621, 0.0202, 0.2825]], "relaxed_in": "r²SCAN+rVV10", "starting_structure": "a calculated one from the Alexandria database"}, "values": {"net_doping_per_cm3": [1e+18, 1e+19, 1e+20, 1e+21], "seebeck_coefficient_microvolt_per_K": {"300 K": [598, 401, 212, 64], "600 K": [684, 486, 290, 103], "900 K": [724, 525, 328, 132]}, "seebeck_coefficient_with_scattering_by_density_of_states_microvolt_per_K": {"300 K": [533, 335, 147, 7], "600 K": [624, 426, 230, 54], "900 K": [677, 478, 281, 94]}, "seebeck_coefficient_by_axis_microvolt_per_K": {"a": {"300 K": [598, 400, 210, 45], "600 K": [679, 481, 284, 100], "900 K": [733, 534, 337, 153]}, "b": {"300 K": [589, 391, 202, 52], "600 K": [679, 481, 285, 107], "900 K": [729, 531, 334, 146]}, "c": {"300 K": [600, 403, 215, 70], "600 K": [687, 489, 292, 103], "900 K": [720, 522, 324, 124]}}, "conductivity_over_relaxation_time_1e18_per_ohm_m_s": {"300 K": [0.02, 0.2, 1.9, 12], "600 K": [0.013, 0.13, 1.2, 8.9], "900 K": [0.0089, 0.088, 0.86, 6.8]}, "conductivity_over_relaxation_time_by_axis_1e18_per_ohm_m_s": {"a": {"300 K": [0.011, 0.11, 1.1, 6.5], "600 K": [0.007, 0.069, 0.67, 4.6], "900 K": [0.0048, 0.048, 0.47, 3.7]}, "b": {"300 K": [0.0086, 0.086, 0.79, 4.4], "600 K": [0.0051, 0.051, 0.49, 3.4], "900 K": [0.0035, 0.035, 0.34, 2.7]}, "c": {"300 K": [0.04, 0.4, 3.8, 26], "600 K": [0.026, 0.26, 2.5, 19], "900 K": [0.018, 0.18, 1.8, 14]}}, "undoped_seebeck_coefficient_microvolt_per_K": {"900 K": 159}, "undoped_seebeck_coefficient_with_scattering_by_density_of_states_microvolt_per_K": {"900 K": 310}, "undoped_seebeck_coefficient_by_axis_microvolt_per_K": {"a": {"900 K": -378}, "b": {"900 K": -351}, "c": {"900 K": 661}}, "undoped_conductivity_over_relaxation_time_1e18_per_ohm_m_s": {"900 K": 1.6e-05}, "undoped_conductivity_over_relaxation_time_by_axis_1e18_per_ohm_m_s": {"a": {"900 K": 1.4e-05}, "b": {"900 K": 9.9e-06}, "c": {"900 K": 2.5e-05}}, "undoped_carriers_of_each_sign_per_cm3": {"900 K": 1000000000000000.0}, "fermi_level_below_the_valence_band_top_eV": {"300 K": [-0.12, -0.06, 0.01, 0.11], "600 K": [-0.3, -0.18, -0.06, 0.09], "900 K": [-0.51, -0.33, -0.15, 0.05]}, "conductivity_mass_in_electron_masses": {"300 K": [1.4, 1.4, 1.5, 2.3], "600 K": [2.2, 2.2, 2.3, 3.2], "900 K": [3.2, 3.2, 3.3, 4.2]}, "seebeck_mass_in_electron_masses": {"300 K": [2.3, 2.3, 2.3, 2.2], "600 K": [2.2, 2.2, 2.2, 1.9], "900 K": [2.0, 2.0, 2.0, 1.7]}, "highest_power_factor_over_relaxation_time_1e10_W_per_m_K2_s": {"300 K": 9.3, "600 K": 14, "900 K": 14}, "doping_at_that_power_factor_per_cm3": {"300 K": 2e+20, "600 K": 4e+20, "900 K": 5e+20}, "seebeck_coefficient_at_that_power_factor_microvolt_per_K": {"300 K": 154, "600 K": 185, "900 K": 194}, "gap_of_these_bands_eV": 2.11}, "ground_state": {"method": "r²SCAN+rVV10", "program": "dft", "energy_above_hull_meV_per_atom": 69, "magnetic_order": "none"}, "notes_on_the_results": {"notes": ["The bands have a gap of 2.11 eV, against a gap of 2.12 eV without spin–orbit coupling. r²SCAN puts empty f bands too low and filled ones too high, so these results would be unreliable if the narrow f bands of La lay near a band edge, which this calculation doesn't tell.", "Within 0.3 eV of their top, the valence bands have maxima at a point near k = (0, 0, 0.27) (2 valleys) and at the zone-boundary point k = (0, 1, 0.5) (one valley, in one spin–orbit branch, 0.19 eV lower). Here k is in the reciprocal axes of the conventional cell. Valleys with a barrier of under 15 meV between them count as one. Where the coupling parts the spins, a valley that is named for a point may lie beside it. Where two bands cross, the interpolation can make the crossing look like a valley.", "The sums count the calculated bands' states within 1.2 eV of the band edges, with BoltzTraP2's limit on the Fermi function's argument (fd._FD_XMAX) set to 60. For the second set, our script finds the mean squared velocity at each energy in bins of 0.005 meV, on up to eight randomly shifted k-meshes.", "BoltzTraP2 interpolated the bands from 1,358 k-points that symmetry leaves distinct, and misses further points near the edges by about 1 meV. The crystal's lattice planes lie up to 8.6 Å apart, so each k-point near a band edge was put on a line of 16 across the zone, at right angles to those planes. As a check, the sums were repeated with lines of half as many, with other random shifts. That changes the given tables of Seebeck coefficients and conductivities by 2% or less, with a coefficient's size taken as at least 86 μV/K and at most 500.", "The undoped values hang on the gap, and the coefficient above all on the assumption that electrons and holes have the same relaxation time. At 900 K they hold only for a perfect crystal, since a real one's defects can outnumber so few carriers. At 300 and 600 K so few carriers cross the gap that they aren't given."]}, "run_times": {"this_property": ["r²SCAN single point (20 atoms, 16 k-points): 18 s on 4 vCPUs (AMD EPYC).", "r²SCAN single point (20 atoms, 90 k-points): 20 s on 16 vCPUs (AMD EPYC).", "r²SCAN single point with band energies, 3 runs (20 atoms, 16 k-points): from 17 s (bands at 22 k-points) to 25 s (bands at 48 k-points) on 16 vCPUs (AMD EPYC), summing to 64 s.", "r²SCAN+SOC single point with band energies, 2 runs (20 atoms, 16 k-points): 2.0 min (bands at 24 k-points) and 2.9 min (bands at 4 k-points) on 4 vCPUs (Intel Xeon).", "r²SCAN+SOC single point with band energies (20 atoms, 16 k-points, bands at 122 k-points): 9 s on one H100 GPU.", "r²SCAN+SOC single point with band energies, 6 runs (20 atoms, 16 k-points): from 6.3 min (bands at 208 k-points) to 21 min (bands at 209 k-points) on 16 vCPUs (Intel Xeon), summing to 54 min.", "BoltzTraP2, band interpolation and Boltzmann transport, 2 runs (20 atoms, 42 bands): 22 s (658 irreducible k-points) and 32 s (1,358 irreducible k-points) on 4 vCPUs (AMD EPYC).", "BoltzTraP2, band interpolation and search for valleys (20 atoms, 42 bands, 114 irreducible k-points): 3 s on 4 vCPUs (AMD EPYC).", "Together these used 15 vCPU-hours and 9 s of an H100."]}}